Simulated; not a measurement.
{"formula": "KH7C3O3", "space_group": "C2/m", "property": "large polarons", "method": {"name": "r²SCAN+rVV10, by Fröhlich's model and Feynman's solution of it, from the band masses, the Born charges and the vibrations at Γ, with the response to a field in r²SCAN", "program": "dft", "known_error": "In our tests on six simple semiconductors and halides, the electrons' coupling lay within 20% of the value that follows from measurements in five (listed by Devreese, arXiv:cond-mat/0004497) and was half of it in CuCl (whose measured phonon we took from memory), and holes, edges of d or f bands and compounds of Pb, Bi or Po weren't tested."}, "notes": ["Masses are in electron masses, at the polar phonons' energy from each band edge, and α is the Fröhlich coupling. The model leaves out short-range forces, which can trap a carrier whatever its α.", "Here k is in the reciprocal vectors of the cell that is given.", "The remaining notes are on the crystal's structure and ground state.", "The gap in r²SCAN+rVV10 is typically 20 to 30% too narrow, by our tests."], "values": {"electron_frohlich_coupling": 2.85, "electron_polaron_binding_meV": 171, "electron_polaron_mass_m_e": 2.0, "hole_frohlich_coupling": 4.46, "hole_polaron_binding_meV": 275, "hole_polaron_mass_m_e": null, "mean_longitudinal_polar_phonon_meV": 59}, "structure": {"cell": {"a": 7.339, "b": 7.347, "c": 8.872, "beta": 92.93}, "sites": [["K", "4i", 0.213, 0, 0.4367], ["H", "4i", 0.3718, 0, 0.9247], ["H", "8j", 0.0129, 0.3215, 0.6821], ["H", "8j", 0.0893, 0.1648, 0.9035], ["H", "8j", 0.2249, 0.2107, 0.1624], ["C", "4i", 0.2988, 0, 0.8116], ["C", "8j", 0.1834, 0.1732, 0.8108], ["O", "4i", 0.4205, 0, 0.6956], ["O", "8j", 0.0863, 0.2022, 0.6709]], "relaxed_in": "r²SCAN+rVV10", "starting_structure": "a measured one from the Crystallography Open Database"}, "ground_state": {"method": "r²SCAN+rVV10", "program": "dft", "energy_above_hull_meV_per_atom": 167, "magnetic_order": "none"}, "notes_on_the_results": {"notes": ["ε∞ is 2.51 and ε₀ is 4.35, and 1/ε∞ − 1/ε₀, as a mean over directions, is 0.165. The longitudinal polar modes that screen most lie between 16 and 310 meV. One mean stands for them only roughly.", "Electrons, at Γ: the conductivity mass is 0.95, and α uses ⟨√m⟩² = 1.0. Summed over the polar modes, α is 2.85, and with a mean phonon of 58 meV the length √(ħ/2mω) is 7.9 Å. The polaron is bound by 171 meV, and its mass is 2.0. With the band's anisotropy, the coupling adds to the polaron's mass, to first order, as α = 3.47 would in a round band. By direction and band, the masses run from about 0.61 to 4.7 or more, so one mass stands for them only roughly.", "Holes, at the zone-boundary point k = (0, 1, 0): the conductivity mass is 2.4, and α uses ⟨√m⟩² = 2.6. Summed over the polar modes, α is 4.46, and with a mean phonon of 58 meV the length √(ħ/2mω) is 5.1 Å. The polaron is bound by 275 meV, and its mass is 10. With the band's anisotropy, the coupling adds to the polaron's mass, to first order, as α = 5.56 would in a round band. By direction and band, the masses run from about 1.6 to 13 or more, so one mass stands for them only roughly. The polaron's mass counts as no value, since at so strong a coupling it rises steeply with any error in α, and the carrier may trap itself.", "Each band within 0.12 eV of an edge is calculated out to 0.4 Å⁻¹ from it, and interpolated smoothly between the calculated directions. The conductivity mass is from the carriers' mean squared speed in those bands, by Boltzmann's weights. Their kT is set to two fifths of the phonons' energy, so that a parabolic band's current would be carried at that energy.", "For the coupling and the range of masses, a band is taken as a parabola in each direction, which understates α and the polaron's mass where it flattens further out. Where it doesn't reach the phonons' energy, the parabola is fitted where it comes nearest to that, and is rough. In the coupling, a split-off band counts by its Boltzmann factor at 300 K, or is left out if it's over 0.04 eV away and flat in some direction. A polaron's mass is the conductivity mass times the factor that Feynman's whole solution gives for the ellipsoid that best fits its band."]}, "run_times": {"this_property": ["r²SCAN+rVV10 finite-difference Γ-point phonons with their ground state (28 atoms, 36 k-points): 84 s on 16 vCPUs (AMD EPYC).", "r²SCAN DFPT permittivity and Born charges with their ground state (28 atoms, 36 k-points, further k-points of its own for the field's response): 10 s on 16 vCPUs (AMD EPYC).", "r²SCAN+rVV10 single point with band energies, 2 runs (28 atoms, 36 k-points, bands at 105 k-points): 9 to 12 s each on 16 vCPUs (AMD EPYC).", "r²SCAN+rVV10 single point with band energies (28 atoms, 36 k-points, bands at 169 k-points): 38 s on 4 vCPUs (Intel Xeon).", "Together these used 33 vCPU-minutes."]}}